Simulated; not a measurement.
{"property": "binding energies and charge levels of a defect pair", "host": "germanium", "formula": "Ge", "space_group": "Fd-3m", "defect": "Ga on a site of Ge next to an interstitial H", "symbol": "Ga_Ge–H_i", "method": "The defects' values and the gaps are calculated by DFT, and not measured. The main ones are the hybrid HSE06's, with r²SCAN's beside them where those were obtained. The program is the DFT code, a plane-wave PAW code, at 420 eV, with one mean-value k-point in each supercell. In every functional the cell is held at r²SCAN's lattice, and the host's sites and the distances between them are r²SCAN's. At each charge r²SCAN relaxed many starts in the small cell (sites, bonds made or broken, spins and random moves), and the best of those in the main cell. HSE06 then relaxed the best few at the charges that might be stable, with further starts where a carrier might settle on one atom. In the main cell the lowest states' energies add r²SCAN's change from that k-point to a 2×2×2 mesh. Charged cells have Kumagai and Oba's correction (Phys. Rev. B 89, 195205), by our own code, with the static permittivity. Band edges are the perfect crystal's in the same functional, a hybrid's from a coarse mesh plus r²SCAN's change to a fine one, and they aren't shifted to the measured gap. As a check of the size, r²SCAN's lowest structures were relaxed again in the large cell. There is no spin–orbit coupling, dispersion term or vibrational energy. Each run's spin is collinear and fixed. Open shells with no net spin were tried only on dangling bonds in a covalent crystal, or where some moments had turned over by themselves. Holes on separate anions were mostly tried only with parallel spins, so their net spin is undecided.", "known_error": "Against 60 measured levels of pairs, most of them in Si and none a deep one in an oxide, this method's HSE06 missed by 0.09 eV on average and by at most 0.42, so close levels or spins may be in the wrong order, and 14 of the 60 came out metastable or at or beyond a band's edge. Against 18 measured binding energies HSE06 missed by 0.21 eV on average and by at most 0.74, nearly always binding too strongly. Other functionals' values weren't checked against measurements. Levels in wide-gap oxides and nitrides are probably less sure, since they move with the share of exact exchange. The large cell moved about 95% of r²SCAN's levels and bindings by 0.09 eV or less, though it tends to move a layered host's further. Searching 61 defects again, with three times the random moves, found a lower state in HSE06 for 5 of them, by 0.2 to 0.5 eV, and at 7 of 183 stable charges.", "definitions": "The two parts are nearest neighbours of their kinds of site, and an interstitial lies beside its partner or on an atom beside it. A binding energy is the separate parts' energy less the pair's, so it's positive where they attract. At a fixed charge the parts share it in the cheapest way that their counted states allow, which may leave a hole (h⁺) or an electron (e⁻) to the crystal. At a given Fermi level each has its own stable charge, and electrons come and go at that level. A neutral defect is the lowest of its neutral state and its charged ones with their carriers given to the crystal, at the band's edge or self-trapped. Each charge has the lowest sites, shape and spin that were found for it, so a level may join states on unlike sites. Levels are thermodynamic. Stable charges, structures and unlabelled values are HSE06's. A level at or just beyond an edge is of a localised state, and may lie inside the real gap, above all where HSE06's is too narrow. Another functional's values are for the same charges, from its own valence band, and may lie outside its own gap. They're left out where no such state was obtained in it, or its lowest isn't counted. A state isn't counted if a carrier has over 30% of its weight spread on the far half of the atoms, so shallow, hydrogen-like levels are missing, and such a donor or acceptor shows as charged across the gap. Nor is one in which the host breaks down at an extreme charge, by joining its anions with more holes than the parts bring or by further atoms leaving their sites, though most that have a milder charge's shape do count, as do most pairs with v_O at +2. Such states weren't searched in full. A state's energy is its cell's less the perfect cell's, with its electrons exchanged at the valence band's top and no reservoir for its atoms. Its nearest atoms are in Å from its middle. An atom's moment is the spin in its share of the cell, which can be a neighbour's dangling bond's. A small v is a vacancy.", "notes_with_values_in_HSE06_unless_they_name_another_method": [], "band_gap_eV": {"HSE06": 0.75, "r2SCAN": 0.35}, "binding_energies": {"at_fixed_charge": [{"reaction": "Ga_Ge(-1) + H_i(+1) → Ga_Ge–H_i(0)", "binding_eV": {"HSE06": 0.69, "r2SCAN": 0.66, "r2SCAN_in_the_large_cell": 0.66}}], "by_fermi_level_in_HSE06": [{"fermi_level": "the valence band's top", "reaction": "Ga_Ge(-1) + H_i(+1) → Ga_Ge–H_i(0)", "binding_eV": {"HSE06": 0.69}}, {"fermi_level": "mid-gap", "reaction": "Ga_Ge(-1) + H_i(+1) → Ga_Ge–H_i(0)", "binding_eV": {"HSE06": 0.69}}, {"fermi_level": "the conduction band's bottom", "reaction": "Ga_Ge(-1) + H_i(-1) → Ga_Ge–H_i(0) + 2 e⁻", "binding_eV": {"HSE06": 0.09}}], "between_neutral_defects_in_HSE06": {"binding_eV": {"HSE06": 1.35}, "with_their_carriers_in_the_crystal": ["Ga_Ge(-1)"]}}, "stable_charges_in_HSE06": [0], "charge_transition_levels": [], "parts_alone": {"Ga_Ge": {"stable_charges_in_HSE06": [-1], "charge_transition_levels": []}, "H_i": {"stable_charges_in_HSE06": [1, -1], "charge_transition_levels": [{"transition": "(+1/-1)", "above_valence_band_eV": {"HSE06": 0.45, "r2SCAN": 0.28, "r2SCAN_in_the_large_cell": 0.29}, "below_conduction_band_in_HSE06_eV": 0.3}], "levels_of_metastable_charges_between": [{"transition": "(+1/0)", "above_valence_band_eV": {"HSE06": 0.67}, "below_conduction_band_in_HSE06_eV": 0.08}, {"transition": "(0/-1)", "above_valence_band_eV": {"HSE06": 0.23}, "below_conduction_band_in_HSE06_eV": 0.52}]}}, "states": [{"method": "HSE06, with r²SCAN's change to the finer mesh in its energy", "charge": 0, "stable_for_fermi_levels_eV": [0.0, 0.75], "net_spin_μB": 0, "structure": "One H lies between the sites, with 1 Ge at 1.57 Å and 1 Ga at 1.73 Å. One Ga lies 0.46 Å from a 4-fold site of Ge, with 1 H at 1.73 Å and 3 Ge at 2.41 Å. Those two atoms are 1.73 Å apart.", "energy_eV": {"HSE06": 497.274}, "of_which_Kumagai_Oba_correction_eV": 0, "nearest_atoms": ["H 0.49 0.47 0.53", "Ga -0.49 -0.47 -0.53", "Ge 1.41 1.42 1.38", "Ge -1.69 1.23 -1.73", "Ge 1.22 -1.68 -1.73", "Ge -1.69 -1.68 1.18", "Ge 2.68 -0.23 2.64", "Ge -0.25 2.69 2.64", "Ge 2.67 2.68 -0.29"], "next_state_found": {"method": "HSE06", "higher_by_eV": {"HSE06": 0.4}, "net_spin_μB": 0, "structure": "One H lies between the sites, with 2 Ge at 1.63 to 1.68 Å. One Ga lies on a 4-fold site of Ge, with 4 Ge at 2.42 to 2.44 Å. Those two atoms are 3.40 Å apart. Of the host's other atoms, these have drawn apart: Ge–Ge from 2.46 to 3.27 Å."}}, {"method": "HSE06, with r²SCAN's change to the finer mesh in its energy", "charge": -2, "stable_for_fermi_levels_eV": null, "net_spin_μB": 0, "structure": "One H lies between the sites, with 1 Ge at 1.65 Å. One Ga lies on a 4-fold site of Ge, with 4 Ge at 2.43 to 2.44 Å and 1 H at 2.95 Å. Those two atoms are 2.95 Å apart.", "energy_eV": {"HSE06": 499.026}, "of_which_Kumagai_Oba_correction_eV": 0.269}], "search": {"charges_tried": [-4, -3, -2, -1, 0, 1, 2], "r2SCAN_relaxations_in_the_small_cell": 317, "r2SCAN_relaxations_in_the_main_cell": 20, "HSE06_relaxations": 6}, "host_crystal": {"lattice": "relaxed in r²SCAN", "primitive_cell_Å": ["0.0000 2.8377 -2.8377", "-2.8373 -2.8377 0.0000", "0.0000 2.8377 2.8377"], "atoms_Å": ["Ge -2.1280 0.7094 -2.1283", "Ge -0.7093 2.1283 2.1283"], "static_permittivity_in_r2SCAN_xx_yy_zz": [17.6, 17.6, 17.6], "supercells": {"small": {"atoms": 64, "nearest_image_Å": 11.3}, "main": {"atoms": 216, "nearest_image_Å": 17.0, "matrix": [[3, 6, 3], [3, 0, 3], [3, 0, -3]], "k_point": [0.23, -0.23, -0.25]}, "large": {"atoms": 440, "nearest_image_Å": 23.7}}}, "run_times": ["search of many r²SCAN relaxations, four at a time, in the small cell, 11 runs (64 to 65 atoms): 505 to 1,947 s each on 16 vCPUs (AMD EPYC).", "r²SCAN relaxation, in the main cell: 79 s on 32 vCPUs (AMD EPYC).", "r²SCAN relaxation, in the main cell, 20 runs: 7 to 14 s each on one H100.", "HSE06 band edges, in the primitive cell (2 atoms): 10 s on 32 vCPUs (AMD EPYC).", "r²SCAN band edges, in the primitive cell, 2 runs (2 atoms): 6 to 20 s each on 32 vCPUs (AMD EPYC).", "HSE06 relaxation, in the main cell, 7 runs: 16 to 21 s each on one H100.", "r²SCAN single point, in the main cell on 2×2×2 k-points: 239 s on 32 vCPUs (AMD EPYC).", "r²SCAN single point, in the main cell on 2×2×2 k-points, 11 runs: 10 to 22 s each on one H100.", "r²SCAN single point, in the main cell, 4 runs: 5 s each on one H100.", "r²SCAN relaxation, in the large cell, 3 runs: 14 to 21 s each on one H100."]}